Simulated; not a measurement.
{"formula": "Ta9O21(PO4)", "space_group": "I-4", "property": "relaxed structure and formation energy", "method": {"name": "r²SCAN", "program": "dft", "known_error": "On oxides and halides in our tests, it missed measured formation enthalpies by 0.07 eV per atom and volumes by 1% on average. Its competing phases and elements may have used any of our builds. Put on one zero, their energies agreed within 0.13 meV per atom in nine of ten, but about one magnetic run in fifty ended in another state."}, "notes": ["A learned potential took the relaxation's first steps, and DFT finished it. No distortion of lower symmetry was looked for, except any that an order of spins or orbitals brings, so the crystal may be unstable against one.", "The values with spin–orbit coupling rest on a further run, with no atom moved. All the others leave it out.", "The hull is built from a list of measured and predicted phases of these elements, in the same method. Most of those were relaxed by a learned potential and then loosely by DFT, which in a few left the potential's cell as it was.", "In our tests the cohesive energies of 22 transition metals missed by 0.4 eV per atom on average, and a compound carries its elements' errors in proportion.", "A label such as Ta1 counts that element's sites, in the structure's order.", "The formation energy is relative to bcc Ta, black P (measured enthalpies usually start from red P or else from white P, which lies higher) and O₂ molecules.", "Our list of phases has no other structure of this formula, so none was compared.", "The relaxed crystal is itself among the listed phases, one from the Materials Project.", "In a wide-gap oxide of Ti, V, Nb, Ta, Mo or W, the gap in r²SCAN is typically 0 to 15% below the measured edge of absorption, by our tests."], "values": {"formation_energy_eV_per_atom": -3.044, "energy_above_hull_meV_per_atom": 0, "cohesive_energy_eV_per_atom": 7.22, "band_gap_eV": 3.3, "gap_is_direct": false, "least_direct_gap_eV": 3.43, "density_g_per_cm3": 7.32, "volume_Å3_per_atom": 13.34, "magnetic_order": "none", "formation_energy_with_spin_orbit_eV_per_atom": -3.04, "band_gap_with_spin_orbit_eV": 3.27, "least_direct_gap_with_spin_orbit_eV": 3.4, "dimensions_of_bonding": 3, "is_polar": false, "nearest_neighbours_Å": {"P–O": 1.54, "Ta–O": 1.81}, "neighbours": {"Ta1": "6 O (2 at 1.92 and 4 at 1.99 Å) [TaO₆ octahedron]", "Ta2 and Ta3": "6 O at 1.81 to 2.25 Å [TaO₆ octahedron, uneven bonds, angles 74 to 106°]", "P": "4 O at 1.54 Å", "O1, O4 and O7": "2 Ta at 1.83 to 1.99 Å (171 to 180° apart)", "O2": "2 Ta at 1.81 and 2.04 Å (178° apart)", "O3": "1 P at 1.54 Å and 1 Ta at 2.04 Å (P–O–Ta 141°)", "O5": "3 Ta (1 at 1.98, 1 at 1.99 and 1 at 2.25 Å, the nearest two 149° apart)", "O6": "3 Ta (1 at 1.96, 1 at 2.02 and 1 at 2.25 Å)"}, "shortest_distances_of_other_pairs_Å": {"Ta–Ta": 3.36}, "lowest_mixture_of_other_formulas": [{"formula": "Ta2O5", "space_group": "C2/c", "share_of_atoms": 0.8, "formation_energy_eV_per_atom": -3.09, "structure_is_by_analogy": true}, {"formula": "TaO(PO4)", "space_group": "Pnma", "share_of_atoms": 0.2, "formation_energy_eV_per_atom": -2.812, "structure_is_from": "the Materials Project"}], "energy_above_that_mixture_meV_per_atom": -10}, "structure": {"cell": {"a": 15.613, "c": 3.832}, "sites": [["Ta", "2a", 0, 0, 0], ["Ta", "8g", 0.1067, 0.2198, 0.9915], ["Ta", "8g", 0.1151, 0.6724, 0.0025], ["P", "2c", 0, 0.5, 0.25], ["O", "2b", 0, 0, 0.5], ["O", "8g", 0.0097, 0.7211, 0.9921], ["O", "8g", 0.0525, 0.4359, 0.468], ["O", "8g", 0.054, 0.1154, 0.9969], ["O", "8g", 0.1135, 0.2531, 0.4904], ["O", "8g", 0.1446, 0.6556, 0.5109], ["O", "8g", 0.1757, 0.78, 0.0175]], "relaxed_in": "r²SCAN", "before_relaxation": {"source": "a calculated one from the Materials Project", "space_group": "I-4", "cell": {"a": 15.627, "c": 3.838}, "sites": [["Ta", "2a", 0, 0, 0], ["Ta", "8g", 0.1067, 0.2199, 0.9917], ["Ta", "8g", 0.115, 0.6721, 0.0024], ["P", "2c", 0, 0.5, 0.25], ["O", "2b", 0, 0, 0.5], ["O", "8g", 0.0093, 0.721, 0.9922], ["O", "8g", 0.0523, 0.4362, 0.4675], ["O", "8g", 0.054, 0.1153, 0.9971], ["O", "8g", 0.1137, 0.2533, 0.4907], ["O", "8g", 0.1445, 0.6555, 0.5103], ["O", "8g", 0.1754, 0.7798, 0.0165]]}}, "notes_on_the_results": {"notes": ["Through its 6 O, Ta1 shares corners with 6 Ta (Ta–O–Ta 178 to 180°). Through its 6 O, Ta2 shares edges with 2 Ta, and corners with 5 Ta (Ta–O–Ta 149 to 178°). Through its 6 O, Ta3 shares edges with 2 Ta, and corners with 4 Ta (Ta–O–Ta 149 to 178°) and 1 P. Through its 4 O, P shares corners with 4 Ta.", "No moments survive from a start with parallel spins.", "The band gap is indirect, from the zone-boundary point k = (0.5, 0.5, 0.5) to a point near k = (1, 0, 0.25). The least direct gap lies at a point near k = (1, 0, 0.24). Here k is in the reciprocal axes of the conventional cell."]}, "run_times": {"relaxation_and_ground_state": ["The learned potential PET-MAD, first guess at the structure, which DFT may not use (35 atoms): 13 s on 4 vCPUs (AMD EPYC).", "r²SCAN single point, 3 runs (35 atoms): from 13 s (12 k-points) to 82 s (24 k-points, spin-polarised) on 4 vCPUs, summing to 2.0 min.", "r²SCAN relaxation (35 atoms, 24 k-points, 7 steps): 32 s on 4 vCPUs (Intel Xeon 6975P-C).", "r²SCAN single point with band energies, 3 runs (35 atoms, 24 k-points): from 19 s (bands at 30 k-points) to 26 s (bands at 48 k-points) on 16 vCPUs, summing to 69 s.", "r²SCAN+SOC single point with band energies (35 atoms, 12 k-points, bands at 10 k-points): 26 s on 16 vCPUs (AMD EPYC).", "Together these used 36 vCPU-minutes."]}}